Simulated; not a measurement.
{"formula": "NiMnTe4", "space_group": "P2/m", "property": "magnetic ground state among collinear orders", "method": {"name": "r²SCAN+rVV10", "program": "dft", "known_error": "On metals of V to Ni other than oxides and halides in our tests, it told rightly whether a magnet has a net moment or is an antiferromagnet in 82 of 96, made strong magnets' net moments 14% too large on average, and gave moments to 13 of 22 that have no magnetic order. Its competing phases and elements may have used any of our builds. Put on one zero, their energies agreed within 0.13 meV per atom in nine of ten, but about one magnetic run in fifty ended in another state."}, "notes": ["The moments are spins alone, and a site's is that within a sphere whose radius is about 0.4 of its atom's shortest bond.", "A label such as Te1 counts that element's sites, in the structure's order.", "The values with spin–orbit coupling rest on a further run, with no atom moved and the spins started along c. All the others leave it out.", "The polarisation is averaged over about 0.1 eV.", "Moments that are too large can reverse the polarisation's sign, as they do in iron.", "In our tests, without rVV10, r²SCAN made most magnetic metals' net moments too large, a few by over half. A weak moment can be several times too large, and even a large one may not be real."], "caution": "Some of these results are doubtful; see the notes after them.", "values": {"magnetic_order": "ferromagnetic", "kind_of_order_is_decided_in_this_method": true, "net_moment_μB_per_formula_unit": 3.41, "magnetisation_T": 0.27, "site_moments_μB": {"Ni": 0.23, "Mn": 3.64, "Te1": -0.11, "Te2": -0.08}, "spin_polarisation_at_fermi_level_percent": 47, "with_spin_orbit": {"sizes_of_spin_moments_μB": {"Ni": 0.2, "Mn": 3.64}, "net_spin_moment_μB_per_formula_unit": 3.35}, "without_it_on_the_same_k_points": {"sizes_of_spin_moments_μB": {"Ni": 0.2, "Mn": 3.63}, "net_spin_moment_μB_per_formula_unit": 3.3}, "list_of_orders": [{"order": "parallel spins", "energy_meV_per_magnetic_atom": 0}, {"order": "spins opposed in none of the Mn–Mn pairs at 3.89 Å, none at 5.58 Å and half at 6.78 Å", "energy_meV_per_magnetic_atom": 7.1}, {"order": "spins opposed in none of the Mn–Mn pairs at 3.89 Å, all at 5.58 Å and none at 6.78 Å", "energy_meV_per_magnetic_atom": 13.1}, {"order": "spins opposed in none of the Mn–Mn pairs at 3.89 Å, none at 5.58 Å and all at 6.78 Å", "energy_meV_per_magnetic_atom": 23}, {"order": "spins opposed in all of the Mn–Mn pairs at 3.89 Å, none at 5.58 Å and none at 6.78 Å", "energy_meV_per_magnetic_atom": 29}]}, "structure": {"cell": {"a": 5.582, "b": 3.889, "c": 6.769, "beta": 90.87}, "sites": [["Ni", "1a", 0, 0, 0], ["Mn", "1f", 0, 0.5, 0.5], ["Te", "2m", 0.2624, 0, 0.3278], ["Te", "2n", 0.2391, 0.5, 0.8493]], "relaxed_in": "r²SCAN+rVV10", "starting_structure": "a calculated one from the Alexandria database"}, "ground_state": {"method": "r²SCAN+rVV10", "program": "dft", "energy_above_hull_meV_per_atom": 35}, "notes_on_the_results": {"notes": ["By their coarse meshes of k-points, the list's energies can be several meV off.", "This is the lowest state found from nine collinear starts. The list's distances and energies, per Mn, are from rougher runs with fewer k-points, on the structure relaxed from parallel spins. With the two compared states relaxed and with the full k-points, the best other state (spins opposed in none of the pairs at 3.89 Å, all at 5.58 Å and none at 6.78 Å) lies 11.0 meV per Mn higher. The list leaves out further states, from +35 up."]}}